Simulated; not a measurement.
{"formula": "LiNdSn", "space_group": "P6_3mc", "property": "orbital make-up of the electronic states", "method": {"name": "r²SCAN, with Löwdin's projections of the states", "program": "our DFT code", "known_error": "In our tests on 61 crystals, our DFT code and VASP agreed within 0.05 eV on a centre and 1 point on a share nine times in ten, but another choice of orbitals often changes a share by 10 to 60% of itself, and typically moves a centre by 0.1 eV, or by 0.3 for an early metal's d and 0.7 for a metal's p."}, "notes": ["Our DFT code projects the states on free atoms' orbitals, made orthogonal by Löwdin's method, and our own script averages over energy, so counts and shares are approximate.", "A shell's centre is the mean energy of the middle 80% of its filled states, over all its element's atoms, and its marks are the means around their 10% and 90% points. Its count includes its share of the bonds, so a formally empty shell has one too.", "Energies are from the Fermi level, and states are counted down to −17 eV. A shell may have gaps between its marks, so its centre is a mean and needn't be a level. Weight in a distant band can pull a mark far out, and the centre too.", "Densities of states are of both spins, and are converged to about 5%, except beside narrow peaks and in dips. Those at the Fermi level are averaged over about 0.1 eV, so beside a steep edge they take in its tail.", "The rest of the states lies in shells that aren't named, such as most elements' outer s, or in no orbital, as between the atoms. Most metals' empty p shells aren't projected on, so their neighbours' counts and shares take in part of that weight.", "The d shell of Nd is wide enough to take in part of the neighbours' states, so its weight in the filled states and at the Fermi level can be too high.", "These states are calculated without spin–orbit coupling, which would split Sn 5p.", "The remaining notes are on the crystal's structure and ground state.", "Nd is calculated as trivalent, with its 4f electrons held in the core, so their moment and levels are left out. Its PAW file is pslibrary's, regenerated with an added f projector that was set by agreement with VASP.", "The ground state's values with spin–orbit coupling are our DFT code's without it, plus the changes that VASP finds in r²SCAN, since our DFT code can't add it with our PAW files that hold 4f electrons in the core."], "structure": {"cell": {"a": 9.513, "c": 7.733}, "sites": [["Li", "2b", "1/3", "2/3", 0], ["Li", "6c", 0.1667, 0.8333, 0.3908], ["Nd", "2a", 0, 0, 0.177], ["Nd", "6c", 0.4894, 0.5106, 0.682], ["Sn", "2b", "1/3", "2/3", 0.4145], ["Sn", "6c", 0.1667, 0.8333, 0.9463]], "relaxed_in": "r²SCAN", "starting_structure": "a calculated one from the Materials Project"}, "values": {"filled_shells": {"Nd 5d": {"electrons_per_atom": 2.1, "centre_eV": -1.61, "lower_mark_eV": -5.3, "upper_mark_eV": -0.5}, "Sn 5s": {"electrons_per_atom": 1.4, "centre_eV": -6.96, "lower_mark_eV": -7.4, "upper_mark_eV": -6.0}, "Sn 5p": {"electrons_per_atom": 3.4, "centre_eV": -1.52, "lower_mark_eV": -2.7, "upper_mark_eV": -0.7}}, "states_at_the_fermi_level_per_eV_per_atom": 0.17, "mean_states_per_eV_per_atom_in_ranges_from_the_fermi_level": {"−1.5 to 0 eV": 0.73, "−0.3 to 0 eV": 0.16, "0 to 0.3 eV": 0.24, "0 to 1.5 eV": 0.4}, "shares_at_the_fermi_level_percent": {"Nd 5d": 77, "Sn 5p": 17, "the rest": 6}, "states_at_the_fermi_level_per_eV_per_atom_of_its_element": {"Nd 5d": 0.38, "Sn 5s": 0.001, "Sn 5p": 0.083}}, "ground_state": {"method": "r²SCAN", "program": "our DFT code", "energy_above_hull_meV_per_atom": 0, "magnetic_order_without_4f_moments": "none"}, "notes_on_the_results": {"notes": ["Within 1.5 eV of the Fermi level the density of states, per eV and atom and averaged over about 0.1 eV, is highest (1.45) at −0.95 eV. It stays above half of that from −1.68 to −0.68 eV, which reaches beyond those 1.5 eV. Within 1.5 eV of the Fermi level it is lowest (0.15) at −0.10 eV."]}, "run_times": {"this_property": ["Our DFT code, r²SCAN single point with density of states (24 atoms, 5×5×5 k-mesh, 576-point k-mesh for the density of states): 1.9 min on 16 vCPUs (AMD EPYC)."]}}